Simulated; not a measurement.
{"formula": "Li2AgPaCl8", "space_group": "P-1", "property": "Bader charges", "method": {"name": "r²SCAN+rVV10, with Bader's analysis of the density", "program": "our DFT code", "known_error": "In our tests on over 100 crystals, our DFT code's and VASP's mean charges of an element differed by 0.01 e in the median, and by about 0.3 e at most, in perchlorates, where our DFT code's match a calculation with all the electrons."}, "notes": ["Sites are numbered by element in the order of the structure's list, and are given only where an element's atoms differ by 0.05 e or more.", "A Bader charge is not an oxidation state: in a salt it's usually smaller, and in an alloy it also counts how the atoms share the space.", "Our own script averages the atoms' charges, and gives any maximum of the density on a bond between two like atoms of a non-metal or metalloid to those atoms.", "The values leave out spin–orbit coupling.", "The remaining notes are on the crystal's structure and ground state.", "Few compounds of Pa have been made, so a missing competing phase is likelier than usual.", "Where empty 5f levels set the gap, that in r²SCAN+rVV10 can be far narrower than a hybrid functional's, and we haven't tested it against measurement.", "With spin–orbit coupling a gap in r²SCAN+rVV10 is usually too narrow, so it needn't be nearer the real one than the gap without."], "caution": "The crystal's structure or ground state is in some doubt; see the notes after the results.", "values": {"mean_charges_e": {"Li": 0.9, "Ag": 0.61, "Pa": 2.67, "Cl": -0.64}, "charges_of_unlike_sites_e": {"Cl1": -0.54, "Cl2": -0.64, "Cl3": -0.76, "Cl4": -0.61}, "mean_basin_volumes_Å3": {"Li": 3.7, "Ag": 21.2, "Pa": 17.6, "Cl": 32.9}}, "structure": {"cell": {"a": 6.274, "b": 6.514, "c": 8.34, "alpha": 72.02, "beta": 89.04, "gamma": 73.55}, "sites": [["Li", "2i", 0.436, 0.3628, 0.1606], ["Ag", "1a", 0, 0, 0], ["Pa", "1b", 0, 0, 0.5], ["Cl", "2i", 0.1061, 0.2303, 0.6617], ["Cl", "2i", 0.0897, 0.2622, 0.2186], ["Cl", "2i", 0.3875, 0.7478, 0.0582], ["Cl", "2i", 0.401, 0.7442, 0.5513]], "relaxed_in": "r²SCAN+rVV10", "starting_structure": "a calculated one from the Alexandria database"}, "ground_state": {"method": "r²SCAN+rVV10", "program": "our DFT code", "energy_above_hull_meV_per_atom": 51, "magnetic_order": "none"}, "notes_on_the_results": {"notes": ["The remaining notes are on the crystal's structure and ground state.", "The crystal's relaxation moved far from the starting structure."]}, "run_times": {"this_property": ["Our DFT code, r²SCAN+rVV10 single point with Bader charges (12 atoms, 140 k-points): 19 s on 16 vCPUs (Intel Xeon)."]}}